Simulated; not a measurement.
{"formula": "Cu2Ga2TeS3", "space_group": "C2", "property": "quasiparticle band gap", "method": {"name": "G₀W₀ from r²SCAN with the DFT code's correction for the incomplete basis, without phonons or spin–orbit coupling, but for the values that name the coupling", "program": "The DFT code, with the basis correction from", "known_error": "In our tests on 40 compounds of Cu, G₀W₀ from r²SCAN with the basis correction and the self-energy's diagonal alone missed 26 measured band gaps by 0.3 eV on average (by 14% in the median) and by 0.8 at worst, and was too wide in 6 and too narrow in 20. It lay from 0.19 eV below to 0.78 eV above the 14 measured optical gaps, which excitons can lower, and differed from them by 7% in the median. Spin–orbit coupling was included in those tests."}, "notes": ["For the gap with spin–orbit coupling, each band edge is moved as the coupling moves it in r²SCAN."], "values": {"band_gap_eV": 1.76, "gap_type": "direct", "valence_top_at": "Γ", "conduction_bottom_at": "Γ", "least_direct_gap_eV": 1.76, "numerical_error_eV": 0.25, "quasiparticle_weight_at_valence_top": 0.72, "quasiparticle_weight_at_conduction_bottom": 0.78, "gap_between_the_same_states_in_r²SCAN_eV": 0.98, "gap_between_the_same_states_with_bare_exchange_eV": 9.5, "band_gap_with_spin_orbit_eV": 1.75, "least_direct_gap_with_spin_orbit_eV": 1.75}, "structure": {"cell": {"a": 12.141, "b": 5.484, "c": 5.513, "beta": 116.31}, "sites": [["Cu", "4c", 0.1382, 0, 0.8629], ["Ga", "4c", 0.1301, 0.5417, 0.3961], ["Te", "2a", 0, 0.2593, 0], ["S", "2b", 0, 0.78, 0.5], ["S", "4c", 0.25, 0.2769, 0.746]], "relaxed_in": "r²SCAN", "starting_structure": "a calculated one from the Open Quantum Materials Database"}, "ground_state": {"method": "r²SCAN", "program": "dft", "energy_above_hull_meV_per_atom": 42, "band_gap_eV": 0.98, "band_gap_with_spin_orbit_eV": 0.96, "magnetic_order": "none"}, "notes_on_the_results": {"notes": ["On 96 k-points, with the screening and the empty bands cut off at 100 eV, G₀W₀'s gap is an unconverged 1.36 eV between the final edge states. Extrapolating the mesh, from 48 and 96 points, changes that by +0.02 eV. The DFT code's own correction for the incomplete basis, taken from two further runs on that finer mesh, one without it and one with it and with the program's own choice of bands and screening cutoff, changes it by +0.38 eV. The numerical error is about ±0.25 eV, mostly from the basis. The basis's share of that error isn't measured for this crystal, but is taken as 40% of the correction, and at least 0.25 eV.", "The compact d levels of Cu converge very slowly with the basis in GW, so where they form a band edge, the gap rests on the DFT code's correction for that basis, and may be off by a few tenths of an eV.", "Spin–orbit coupling changes r²SCAN's gap by under 0.02 eV.", "As is usual, this G₀W₀ takes only the self-energy's diagonal, and linearises the quasiparticle equation. The weights Z are from the runs without the basis correction.", "The DFT code gives the quasiparticle levels and their correction for the basis, and our own scripts extrapolate them in k-points and interpolate them onto a denser mesh of k-points."]}, "run_times": {"this_property": ["G₀W₀@r²SCAN quasiparticle energies with their ground state, 2 runs (8 atoms, 423 bands, 100 eV screening cutoff): 30 s (48 k-points) and 48 s (96 k-points) on 16 vCPUs (Intel Xeon).", "r²SCAN single point with band energies, 2 runs (8 atoms, 128 k-points): 14 s (bands at 1 k-point) and 17 s (bands at 34 k-points) on 4 vCPUs (Intel Xeon).", "G₀W₀@r²SCAN quasiparticle energies without the basis correction, with their ground state (8 atoms, 96 k-points, 423 bands, 100 eV screening cutoff): 2.5 min on 4 vCPUs (Intel Xeon).", "G₀W₀@r²SCAN quasiparticle energies with the basis correction, with their ground state (8 atoms, 96 k-points, 272 bands, 100 eV screening cutoff): 2.3 min on 4 vCPUs (Intel Xeon).", "r²SCAN+SOC single point with band energies (8 atoms, 96 k-points, with a search for the band edges over many further k-points): 11 s on 16 vCPUs (AMD EPYC).", "Together these used 45 vCPU-minutes."]}}